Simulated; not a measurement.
{"material": "amorphous SiO₂/largely crystalline HfO₂ with an oxide layer of 50% In and 50% Th", "family": "dipole layers between amorphous silica and largely crystalline hafnia", "design": {"dopant": "Th", "codopant": "In", "share": 50}, "added_cations_1e14_per_cm2": {"In": 3.63, "Th": 3.63}, "method": "Learned potentials made this structure. NEP89 quenched the two films, and PET-MAD relaxed them, and then, with every mass set to 25 u, melted the middle of the stack at 5000 K, held it at 3200 K for 4.5 ps, cooled it to 1400 K in 9 ps and then to 100 K, and relaxed it. r²SCAN at 500 eV (PAW, Γ point, dipole correction) then relaxed it for up to 12 steps, towards 0.12 eV/Å. Atoms tagged 0 stayed where the potentials put them, and those tagged 2 moved as one body. The undoped stacks' and crystalline oxides' values were calculated beforehand in the DFT code, with the same PAW files. A threshold shift is the vacuum step of a blank, which is the same stack with a layer of HfO₂, less this stack's.", "check_against_measurements": "This method missed its check: for six elements, differences between mean shifts were 0.32 V off, where 0.25 was allowed and predicting no change gives 0.44. That supports a large change's direction, and not its size. The other quantities are unchecked. No measured shift was compared for In. No measured shift was compared for Th.", "limits": "There is no silicon channel, gate metal or fixed charge, and the layer was put at the interface by hand. The potentials have no explicit long-range electrostatics. PET-MAD's energies favour large dipoles more than r²SCAN's do, so it probably exaggerates differences between layers. The slab's free faces can set its gap. The melt's height is fixed by an assumed volume for each oxide, which the added thickness mostly repeats.", "note": "This is one small glass. Its step scatters from glass to glass by 0.6 to 1.2 V, depending on the layer, so only the mean of many is a prediction. A state's shares are as the DFT code divides it among the atoms, and another division would give other shares.", "zero_of_the_shifts": "The blank only adds HfO₂ to HfO₂, which should shift nothing, yet its vacuum step lies 0.26 ± 0.05 V from that of the stack with no layer, for an unknown cause. So the zero of these shifts is unsure by about that much, and those from the blank were mostly more negative than the measured ones. This layer's mean shift is negative from the blank and positive from the stack with no layer, so the calculation doesn't show which way it moves a threshold.", "threshold_shift_of_all_cells_V": {"mean": -0.2, "standard_error": 0.065, "cells": 126, "mean_from_the_stack_with_no_layer": 0.063}, "r2SCAN": {"vacuum_step_hafnia_less_silica_eV": -0.749, "slab_gap_eV": 3.182, "highest_filled_state_shares": {"O": 0.93, "Si": 0.0, "Hf": 0.05, "Th": 0.01, "In": 0.01}, "lowest_empty_state_shares": {"O": 0.57, "Si": 0.04, "Hf": 0.02, "Th": 0.03, "In": 0.34}, "threshold_shift_V": 0.202, "largest_force_left_eV_per_angstrom": 0.105, "dopants": {"In": {"effective_coordination_number": 4.52, "oxygen_bond_angstrom": 2.107, "share_of_its_oxygens_on_Si": 0.56, "share_of_its_oxygens_on_Hf": 0.31}, "Th": {"effective_coordination_number": 5.94, "oxygen_bond_angstrom": 2.369, "share_of_its_oxygens_on_Si": 0.14, "share_of_its_oxygens_on_Hf": 0.76}}, "Si_O_Si_bridges": 43, "oxygens_on_one_Si": 10, "O_O_bonds": 0}, "structure_from_the_learned_potentials": {"cell_angstrom": [10.5, 10.5, 30.0], "elements": "O O Si Si O O O O O Si O O O Si Si Si O O Si O Si O O Si O Si O Si O O O O O O O Si Si O Si O Si Si Si O O O Si Si O Si O O O O Si O O Si O O O O O O Si O O O O O Si O Hf O O O O Hf Hf Hf O O O O O Hf O Hf O Hf O O O O Hf Hf O O Hf O O O Hf Hf Hf O O O O Hf O O Hf O O Hf Hf O O O O O O O O Hf O Hf O O O O Hf O O O Hf Hf O Hf O O Hf O O Th O Th O O O In O O In Th O In O O In O O Th O O", "tags": "0101110001010011111010110011101101100000001000010100000110111011010100112212122211112121211122221212111212221122211211221221111211121221222112121111111111111111111111", "positions_angstrom": [[4.548, 9.423, 6.521], [9.834, 3.396, 9.633], [1.286, 8.733, 9.131], [0.218, 2.089, 10.07], [0.189, 8.06, 16.517], [3.746, 1.997, 11.359], [8.358, 1.677, 8.692], [8.595, 7.397, 7.985], [8.01, 4.345, 7.797], [4.834, 5.557, 10.256], [7.079, 8.586, 6.032], [9.866, 0.885, 10.776], [4.397, 6.359, 8.908], [4.321, 5.8, 7.412], [4.001, 5.799, 13.038], [3.679, 8.078, 14.873], [9.089, 8.9, 10.082], [0.402, 4.789, 14.773], [1.94, 4.283, 14.526], [0.946, 1.65, 8.674], [9.384, 7.449, 9.379], [2.76, 8.645, 8.443], [5.908, 1.451, 9.927], [1.756, 10.364, 14.422], [8.089, 6.135, 5.806], [7.242, 4.876, 6.452], [7.98, 8.984, 14.351], [4.541, 2.368, 9.955], [2.507, 4.272, 16.004], [6.336, 0.711, 5.55], [7.795, 7.472, 12.292], [3.799, 5.957, 11.437], [6.229, 2.314, 7.589], [5.593, 4.903, 16.438], [9.031, 0.752, 17.222], [0.662, 1.818, 7.063], [0.393, 9.435, 6.456], [3.767, 2.085, 8.524], [6.037, 2.273, 5.992], [2.039, 2.406, 6.487], [8.977, 3.139, 8.261], [6.831, 1.205, 8.59], [10.094, 9.807, 10.985], [0.237, 0.528, 6.157], [6.647, 10.227, 7.969], [4.456, 2.57, 5.851], [3.451, 2.866, 7.106], [8.843, 8.259, 13.246], [1.895, 8.942, 6.014], [2.387, 2.041, 12.27], [9.952, 2.892, 6.978], [6.951, 3.549, 5.48], [3.434, 4.455, 7.388], [9.718, 8.455, 5.863], [8.378, 7.651, 6.398], [4.869, 3.955, 10.012], [1.258, 2.521, 11.221], [3.227, 8.516, 6.869], [9.835, 9.319, 12.496], [2.472, 5.618, 13.683], [8.068, 6.603, 16.853], [3.613, 6.975, 6.542], [7.961, 4.82, 12.329], [6.297, 6.067, 10.662], [6.135, 9.835, 6.471], [8.877, 6.228, 10.284], [0.512, 7.299, 9.307], [9.819, 7.055, 13.84], [0.296, 9.447, 8.069], [5.799, 5.492, 6.846], [7.717, 6.109, 11.4], [1.159, 9.513, 10.541], [1.527, 0.163, 22.99], [5.361, 8.917, 22.511], [5.793, 0.501, 18.666], [0.158, 0.167, 24.463], [6.494, 5.587, 18.925], [9.364, 1.912, 24.091], [1.526, 7.163, 22.989], [9.364, 8.911, 24.093], [2.967, 7.192, 16.034], [6.727, 8.58, 19.201], [4.217, 8.645, 18.351], [7.94, 3.941, 15.236], [5.407, 7.166, 24.469], [9.69, 7.063, 17.94], [8.218, 0.162, 24.519], [0.409, 5.302, 20.267], [2.638, 1.913, 22.707], [7.966, 5.508, 20.42], [9.459, 6.968, 20.229], [1.439, 3.602, 20.794], [0.159, 7.166, 24.464], [8.218, 3.663, 24.518], [4.111, 8.912, 24.094], [6.775, 7.163, 22.995], [1.519, 9.004, 18.903], [0.111, 5.419, 22.506], [3.962, 3.849, 17.314], [7.886, 1.913, 22.707], [6.98, 9.61, 16.924], [4.027, 0.558, 20.417], [4.963, 5.352, 20.379], [1.526, 3.663, 22.99], [5.111, 9.242, 20.256], [8.218, 7.162, 24.52], [5.407, 0.165, 24.468], [7.887, 5.414, 22.706], [9.214, 0.001, 20.493], [2.536, 1.901, 20.033], [7.889, 8.912, 22.707], [5.407, 3.665, 24.47], [4.11, 5.412, 24.096], [6.594, 3.899, 20.877], [1.022, 6.141, 18.476], [4.111, 1.912, 24.096], [7.779, 10.363, 18.85], [7.938, 1.981, 19.424], [0.112, 8.917, 22.507], [5.36, 5.418, 22.512], [4.108, 7.293, 20.499], [0.158, 3.664, 24.462], [2.966, 3.664, 24.518], [2.538, 0.252, 15.807], [9.196, 5.057, 18.659], [5.736, 1.994, 20.164], [6.614, 6.824, 21.023], [6.776, 0.162, 22.996], [1.332, 0.218, 20.924], [0.569, 1.742, 18.998], [9.333, 3.975, 20.847], [2.966, 0.163, 24.518], [2.729, 7.322, 18.989], [0.111, 1.918, 22.505], [2.64, 8.913, 22.703], [6.59, 0.14, 20.903], [9.363, 5.413, 24.092], [6.775, 3.663, 22.995], [5.36, 1.918, 22.511], [9.75, 1.982, 20.472], [3.732, 5.5, 18.653], [2.965, 7.163, 24.517], [0.126, 9.035, 20.422], [2.638, 5.413, 22.705], [4.96, 4.561, 13.309], [7.516, 4.008, 17.474], [4.4, 2.552, 15.752], [0.61, 10.449, 17.301], [2.306, 8.786, 14.153], [3.131, 2.056, 18.123], [6.628, 1.479, 15.253], [8.17, 0.131, 15.432], [4.813, 9.002, 15.512], [0.225, 10.484, 14.943], [1.081, 6.998, 15.03], [6.062, 7.568, 17.221], [2.137, 0.622, 13.032], [9.031, 5.093, 13.993], [5.68, 2.994, 18.261], [4.104, 3.345, 20.395], [5.936, 3.46, 14.68], [1.455, 7.104, 20.816], [4.443, 7.202, 13.729], [4.828, 0.578, 16.633], [2.266, 3.067, 13.53], [9.458, 8.983, 18.588]]}, "structure_after_r2SCAN": {"cell_angstrom": [10.5, 10.5, 30.0], "elements": "O O Si Si O O O O O Si O O O Si Si Si O O Si O Si O O Si O Si O Si O O O O O O O Si Si O Si O Si Si Si O O O Si Si O Si O O O O Si O O Si O O O O O O Si O O O O O Si O Hf O O O O Hf Hf Hf O O O O O Hf O Hf O Hf O O O O Hf Hf O O Hf O O O Hf Hf Hf O O O O Hf O O Hf O O Hf Hf O O O O O O O O Hf O Hf O O O O Hf O O O Hf Hf O Hf O O Hf O O Th O Th O O O In O O In Th O In O O In O O Th O O", "tags": "0101110001010011111010110011101101100000001000010100000110111011010100112212122211112121211122221212111212221122211211221221111211121221222112121111111111111111111111", "positions_angstrom": [[4.548, 9.423, 6.521], [9.837, 3.408, 9.623], [1.286, 8.733, 9.131], [0.24, 2.121, 10.075], [0.422, 8.239, 16.47], [3.767, 2.054, 11.316], [8.358, 1.677, 8.692], [8.595, 7.397, 7.985], [8.01, 4.345, 7.797], [4.876, 5.582, 10.259], [7.079, 8.586, 6.032], [9.898, 0.913, 10.783], [4.397, 6.359, 8.908], [4.321, 5.8, 7.412], [4.133, 5.938, 13.032], [3.844, 8.25, 14.832], [9.101, 8.917, 10.082], [0.578, 4.825, 14.768], [2.129, 4.374, 14.532], [0.946, 1.65, 8.674], [9.386, 7.461, 9.383], [2.76, 8.645, 8.443], [5.923, 1.471, 9.924], [1.862, 10.495, 14.384], [8.089, 6.135, 5.806], [7.242, 4.876, 6.452], [8.108, 8.992, 14.403], [4.568, 2.4, 9.933], [2.706, 4.398, 16.008], [6.336, 0.711, 5.55], [7.889, 7.421, 12.362], [3.852, 6.011, 11.433], [6.229, 2.314, 7.589], [5.838, 5.082, 16.391], [9.238, 0.938, 17.166], [0.662, 1.818, 7.063], [0.393, 9.435, 6.456], [3.767, 2.085, 8.524], [6.037, 2.273, 5.992], [2.039, 2.406, 6.487], [8.977, 3.139, 8.261], [6.831, 1.205, 8.59], [10.11, 9.829, 10.982], [0.237, 0.528, 6.157], [6.647, 10.227, 7.969], [4.456, 2.57, 5.851], [3.451, 2.866, 7.106], [8.937, 8.261, 13.279], [1.895, 8.942, 6.014], [2.434, 2.143, 12.242], [9.952, 2.892, 6.978], [6.951, 3.549, 5.48], [3.434, 4.455, 7.388], [9.718, 8.455, 5.863], [8.378, 7.651, 6.398], [4.903, 3.984, 9.975], [1.274, 2.606, 11.214], [3.227, 8.516, 6.869], [9.862, 9.353, 12.491], [2.621, 5.73, 13.7], [8.31, 6.784, 16.859], [3.613, 6.975, 6.542], [8.072, 4.778, 12.306], [6.345, 6.064, 10.684], [6.135, 9.835, 6.471], [8.895, 6.234, 10.278], [0.512, 7.299, 9.307], [9.989, 7.1, 13.823], [0.296, 9.447, 8.069], [5.799, 5.492, 6.846], [7.769, 6.089, 11.422], [1.167, 9.525, 10.528], [1.819, 0.384, 22.942], [5.653, 9.138, 22.463], [6.056, 0.696, 18.626], [0.45, 0.388, 24.415], [6.761, 5.768, 18.887], [9.656, 2.134, 24.042], [1.818, 7.384, 22.941], [9.656, 9.132, 24.045], [3.177, 7.343, 15.999], [6.984, 8.776, 19.174], [4.47, 8.881, 18.301], [8.151, 4.078, 15.204], [5.699, 7.387, 24.421], [9.948, 7.266, 17.911], [8.51, 0.384, 24.47], [0.689, 5.505, 20.225], [2.93, 2.134, 22.658], [8.25, 5.713, 20.38], [9.738, 7.189, 20.189], [1.734, 3.825, 20.741], [0.451, 7.387, 24.416], [8.51, 3.884, 24.469], [4.403, 9.132, 24.046], [7.067, 7.384, 22.947], [1.756, 9.22, 18.842], [0.403, 5.64, 22.458], [4.222, 4.044, 17.289], [8.178, 2.134, 22.659], [7.204, 9.77, 16.887], [4.31, 0.797, 20.382], [5.244, 5.584, 20.338], [1.818, 3.884, 22.941], [5.387, 9.466, 20.208], [8.51, 7.383, 24.472], [5.699, 0.386, 24.42], [8.179, 5.635, 22.658], [9.484, 0.213, 20.456], [2.802, 2.104, 19.994], [8.181, 9.133, 22.659], [5.699, 3.886, 24.421], [4.402, 5.633, 24.047], [6.874, 4.111, 20.834], [1.287, 6.355, 18.437], [4.403, 2.133, 24.048], [8.036, 10.558, 18.814], [8.204, 2.201, 19.378], [0.404, 9.138, 22.458], [5.652, 5.639, 22.464], [4.389, 7.516, 20.447], [0.45, 3.885, 24.414], [3.258, 3.885, 24.469], [2.685, 0.45, 15.726], [9.479, 5.25, 18.638], [6.007, 2.204, 20.114], [6.897, 7.027, 20.976], [7.068, 0.383, 22.948], [1.617, 0.435, 20.874], [0.792, 1.956, 18.96], [9.62, 4.191, 20.832], [3.258, 0.384, 24.47], [2.992, 7.542, 18.949], [0.403, 2.139, 22.456], [2.932, 9.134, 22.655], [6.872, 0.359, 20.856], [9.655, 5.634, 24.043], [7.067, 3.884, 22.947], [5.652, 2.139, 22.463], [9.99, 2.196, 20.448], [4.022, 5.742, 18.587], [3.257, 7.384, 24.468], [0.383, 9.245, 20.378], [2.93, 5.634, 22.657], [5.133, 4.74, 13.314], [7.778, 4.188, 17.439], [4.639, 2.731, 15.729], [0.834, 10.701, 17.281], [2.439, 8.931, 14.14], [3.374, 2.22, 18.076], [6.823, 1.572, 15.174], [8.383, 0.229, 15.373], [4.976, 9.187, 15.453], [0.334, 10.648, 14.912], [1.274, 7.097, 15.023], [6.305, 7.734, 17.197], [2.169, 0.719, 12.965], [9.27, 5.116, 13.883], [5.944, 3.164, 18.183], [4.376, 3.57, 20.296], [6.17, 3.595, 14.628], [1.741, 7.318, 20.767], [4.55, 7.381, 13.644], [5.037, 0.753, 16.606], [2.43, 3.173, 13.499], [9.714, 9.197, 18.547]]}, "run_times": ["melt and quench of 2 cells with the learned potential PET-MAD, 64 runs (166 atoms): 2,127 to 7,478 s each on 4 vCPUs (AMD EPYC, Intel Xeon).", "r²SCAN relaxation, 128 runs (166 atoms): 109 to 1,569 s each on 16 vCPUs (AMD EPYC, Intel Xeon).", "HSE06 single point, 4 runs (166 atoms): 486 to 1,029 s each on 16 vCPUs (AMD EPYC, Intel Xeon)."]}